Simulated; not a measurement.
{"formula": "Au2InSn", "space_group": "Pmmn", "property": "surface energy and work function", "of": {"face": "(0 0 1)", "termination": "In, with 2 Au at 1.23 Å beneath it as cut"}, "method": {"name": "r²SCAN on a slab", "program": "dft", "known_error": "In our r²SCAN tests, work functions were 0.2 eV too low on average and up to 0.7 (37 faces of 16 crystals), and five elements' mean surface energies within 21% of measurement; compounds' are untested."}, "notes": ["The surface stress is rough: in our test on one face of a metal, it went from 0.8 to 1.9 N/m with the mesh and the thickness.", "The cut breaks 16.4 Au–In (2.85 Å) bonds per nm², for the two new faces together.", "The slab is bare and stoichiometric. A learned potential (PET-OMat) chose its cut and starting positions, from which r²SCAN relaxed it. A reconstruction may have been missed, and no other thickness was tried.", "The values leave out spin–orbit coupling."], "values": {"surface_energy_J_per_m2": 0.72, "work_function_eV": 4.14, "tensile_surface_stress_averaged_over_directions_N_per_m": -0.2, "outer_atoms_move_out_from_slab_middle_A": {"In": -0.14}}, "structure": {"origin_choice": 2, "cell": {"a": 4.337, "b": 5.628, "c": 7.375}, "sites": [["Au", "4e", 0.25, 0.5017, 0.2493], ["In", "2a", 0.25, 0.25, 0.584], ["Sn", "2b", 0.25, 0.75, 0.9104]], "relaxed_in": "r²SCAN", "starting_structure": "a calculated one from the Alexandria database", "slab": {"atoms": 16, "thickness_A": 14.8, "surface_cell": {"a": 4.34, "b": 5.63, "gamma": 90.0}}}, "ground_state": {"method": "r²SCAN", "program": "dft", "energy_above_hull_meV_per_atom": 0, "magnetic_order": "none"}, "notes_on_the_results": {"notes": ["Another cut of this face gives 0.71 J/m².", "The remaining notes are on the crystal's structure and ground state.", "The crystal's relaxation began in space group P2_1/m with 8 atoms in the primitive cell, and ended within 0.03 Å of the higher symmetry of space group Pmmn."]}, "run_times": {"this_property": ["The learned potential PET-OMat, first guess at the structure, which DFT may not use (8 atoms): 7 s on 4 vCPUs (AMD EPYC).", "The learned potential PET-OMat, screening and relaxations of candidate slabs, 3 runs (at most 112 atoms): from 58 s (1 face) to 3.2 min (14 faces) on 16 vCPUs, summing to 5.2 min.", "r²SCAN relaxation in a fixed cell, 6 runs (cell with vacuum): from 24 s (16 atoms, 63 k-points, 4 steps) to 4.0 min (48 atoms, 25 k-points, 5 steps) on 16 vCPUs (Intel Xeon), summing to 8.2 min.", "r²SCAN single point, 10 runs: from 25 s (8 atoms, 1,170 k-points) to 6.1 min (48 atoms, 49 k-points, cell with vacuum) on 16 vCPUs (Intel Xeon), summing to 14 min.", "Together these used 7.2 vCPU-hours.", "These runs were for 6 cuts of its faces together."]}}